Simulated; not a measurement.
{"formula": "Ca5MnO6", "space_group": "C2/m", "property": "infrared spectrum", "method": {"name": "r²SCAN+U (U = 1.7 eV on Mn), from the harmonic vibrations at Γ and the Born charges, with those charges from Berry phases, and with the electronic permittivity in HSE06", "program": "dft", "known_error": "In our tests of r²SCAN on 200 measured infrared and Raman lines of 41 crystals, half of the frequencies were within 1.6% and nine in ten within 7%, soft ones worst, but no intensity was compared with a measurement; none of those tests was on a magnet."}, "notes": ["By symmetry, the optical modes are 10Ag + 5Bg, seen in Raman spectra alone; and 6Au + 12Bu, seen in infrared spectra alone.", "Only a few kinds of bond are examined in naming a mode's motion, so it may also stretch others.", "The magnetic order has less symmetry than the atoms, and the modes are averaged over its domains, so any splitting that it causes is left out.", "The lines are at their harmonic, transverse frequencies. Stability away from Γ wasn't calculated. Intensities are areas, averaged over directions and for a mole of the formula as it's written. A relative one has the largest as 100, and is null where symmetry forbids the line. Brackets give the direction of the field that is absorbed. Only the main shares of the kinetic energy are given.", "The remaining notes are on the crystal's structure and ground state.", "In our tests on oxides of divalent Mn or Ni, the gap in r²SCAN with a U was mostly too narrow, by up to 1.8 eV.", "r²SCAN+U can choose the wrong magnetic order, or give one to a crystal that really has none."], "caution": "Some of these results are doubtful; see the notes after them.", "values": {"infrared_active_lines": 18, "strongest_line_cm-1": 265, "its_intensity_km_per_mol": 1698, "total_intensity_km_per_mol": 8327, "highest_polar_longitudinal_frequency_cm-1": 580, "lines": [{"frequency_cm-1": 98, "symmetry": "Au (∥ b)", "relative_intensity": 8, "raman_active": false, "kinetic_energy": "Mn 80%", "motion": "stretches Mn–O"}, {"frequency_cm-1": 117, "symmetry": "Bu (⊥ b)", "relative_intensity": 10, "raman_active": false, "kinetic_energy": "Mn 65%, Ca 26%", "motion": "stretches Mn–O"}, {"frequency_cm-1": 153, "symmetry": "Bg", "relative_intensity": null, "raman_active": true, "kinetic_energy": "Ca 79%, O 21%"}, {"frequency_cm-1": 156, "symmetry": "Ag", "relative_intensity": null, "raman_active": true, "kinetic_energy": "Ca 83%, O 17%"}, {"frequency_cm-1": 160, "symmetry": "Bu (⊥ b)", "relative_intensity": 7, "raman_active": false, "kinetic_energy": "Ca 49%, Mn 45%"}, {"frequency_cm-1": 184, "symmetry": "Au (∥ b)", "relative_intensity": 0, "raman_active": false, "kinetic_energy": "Ca 93%"}, {"frequency_cm-1": 196, "symmetry": "Au (∥ b)", "relative_intensity": 0, "raman_active": false, "kinetic_energy": "Ca 90%"}, {"frequency_cm-1": 197, "symmetry": "Bg", "relative_intensity": null, "raman_active": true, "kinetic_energy": "Ca 83%, O 17%"}, {"frequency_cm-1": 205, "symmetry": "Bu (⊥ b)", "relative_intensity": 4, "raman_active": false, "kinetic_energy": "Ca 69%, Mn 27%"}, {"frequency_cm-1": 229, "symmetry": "Ag", "relative_intensity": null, "raman_active": true, "kinetic_energy": "Ca 94%"}, {"frequency_cm-1": 234, "symmetry": "Bu (⊥ b)", "relative_intensity": 45, "raman_active": false, "kinetic_energy": "Ca 48%, O 45%"}, {"frequency_cm-1": 249, "symmetry": "Ag", "relative_intensity": null, "raman_active": true, "kinetic_energy": "O 84%, Ca 16%"}, {"frequency_cm-1": 249, "symmetry": "Bg", "relative_intensity": null, "raman_active": true, "kinetic_energy": "O 75%, Ca 25%"}, {"frequency_cm-1": 252, "symmetry": "Au (∥ b)", "relative_intensity": 78, "raman_active": false, "kinetic_energy": "O 80%, Ca 20%"}, {"frequency_cm-1": 265, "symmetry": "Bu (⊥ b)", "relative_intensity": 100, "raman_active": false, "kinetic_energy": "O 68%, Ca 31%"}, {"frequency_cm-1": 291, "symmetry": "Bu (⊥ b)", "relative_intensity": 43, "raman_active": false, "kinetic_energy": "Ca 62%, O 29%"}, {"frequency_cm-1": 299, "symmetry": "Ag", "relative_intensity": null, "raman_active": true, "kinetic_energy": "Ca 77%, O 23%"}, {"frequency_cm-1": 300, "symmetry": "Bu (⊥ b)", "relative_intensity": 65, "raman_active": false, "kinetic_energy": "Ca 56%, O 39%"}, {"frequency_cm-1": 307, "symmetry": "Au (∥ b)", "relative_intensity": 52, "raman_active": false, "kinetic_energy": "O 86%", "motion": "stretches Ca–O"}, {"frequency_cm-1": 310, "symmetry": "Ag", "relative_intensity": null, "raman_active": true, "kinetic_energy": "Ca 84%, O 16%"}, {"frequency_cm-1": 312, "symmetry": "Bu (⊥ b)", "relative_intensity": 18, "raman_active": false, "kinetic_energy": "O 76%, Ca 22%", "motion": "stretches Ca–O"}, {"frequency_cm-1": 321, "symmetry": "Bg", "relative_intensity": null, "raman_active": true, "kinetic_energy": "O 93%", "motion": "stretches Ca–O"}, {"frequency_cm-1": 339, "symmetry": "Ag", "relative_intensity": null, "raman_active": true, "kinetic_energy": "O 95%", "motion": "stretches Ca–O"}, {"frequency_cm-1": 349, "symmetry": "Au (∥ b)", "relative_intensity": 26, "raman_active": false, "kinetic_energy": "O 87%", "motion": "stretches Ca–O"}, {"frequency_cm-1": 351, "symmetry": "Bg", "relative_intensity": null, "raman_active": true, "kinetic_energy": "O 94%", "motion": "stretches Ca–O"}, {"frequency_cm-1": 357, "symmetry": "Ag", "relative_intensity": null, "raman_active": true, "kinetic_energy": "O 89%", "motion": "stretches Ca–O"}, {"frequency_cm-1": 358, "symmetry": "Bu (⊥ b)", "relative_intensity": 24, "raman_active": false, "kinetic_energy": "O 72%, Ca 27%", "motion": "stretches Ca–O"}, {"frequency_cm-1": 378, "symmetry": "Bu (⊥ b)", "relative_intensity": 2, "raman_active": false, "kinetic_energy": "Ca 77%, O 19%"}, {"frequency_cm-1": 416, "symmetry": "Ag", "relative_intensity": null, "raman_active": true, "kinetic_energy": "O 92%"}, {"frequency_cm-1": 416, "symmetry": "Bu (⊥ b)", "relative_intensity": 8, "raman_active": false, "kinetic_energy": "O 95%", "motion": "stretches Ca–O"}, {"frequency_cm-1": 479, "symmetry": "Ag", "relative_intensity": null, "raman_active": true, "kinetic_energy": "O 97%"}, {"frequency_cm-1": 519, "symmetry": "Bu (⊥ b)", "relative_intensity": 0, "raman_active": false, "kinetic_energy": "O 83%", "motion": "stretches Ca–O"}, {"frequency_cm-1": 530, "symmetry": "Ag", "relative_intensity": null, "raman_active": true, "kinetic_energy": "O 81%, Ca 19%", "motion": "stretches Ca–O"}]}, "structure": {"cell": {"a": 17.358, "b": 3.354, "c": 5.802, "beta": 109.39}, "sites": [["Ca", "2a", 0, 0, 0], ["Ca", "4i", 0.1647, 0, 0.8299], ["Ca", "4i", 0.335, 0, 0.6657], ["Mn", "2d", 0, 0.5, 0.5], ["O", "4i", 0.0793, 0, 0.4197], ["O", "4i", 0.2491, 0, 0.2521], ["O", "4i", 0.418, 0, 0.0893]], "relaxed_in": "r²SCAN+U (U = 1.7 eV on Mn)", "starting_structure": "a calculated one from the Materials Project"}, "ground_state": {"method": "r²SCAN+U", "program": "dft", "energy_above_hull_meV_per_atom": 16, "magnetic_order": "antiferromagnetic"}, "notes_on_the_results": {"notes": ["Those differ slightly, which adds to the error of any difference between the runs, and can by itself fail a check.", "The field's k-mesh was a little too coarse. So HSE06's response is corrected by half of the change that PBEsol+U shows from that mesh to a converged one, since HSE06's electronic permittivity changed by about that share in our tests. Uncorrected, the mean electronic permittivity is 3.49. In our tests HSE06's electronic permittivity was 5% below the measured one in MnO, and 7 to 25% below PBEsol+U's in four oxides.", "The Born charges, as means over directions and each element's atoms, are 2.36 for Ca, 2.27 for Mn and −2.34 for O."]}, "run_times": {"this_property": ["r²SCAN+U finite-difference Γ-point phonons with their ground state (24 atoms, 36 k-points, spin-polarised): 3.3 min on 16 vCPUs (AMD EPYC).", "r²SCAN+U single point with Berry-phase polarisation, 37 runs (24 atoms, 48 k-points, spin-polarised): 6 to 49 s each on 16 vCPUs, summing to 13 min.", "HSE06 single point (24 atoms, 12 k-points, spin-polarised): 41 s on 16 vCPUs (Intel Xeon).", "HSE06 DFPT permittivity and Born charges with their ground state (24 atoms, 12 k-points, spin-polarised): 9.4 min on 32 vCPUs (AMD EPYC).", "PBEsol+U single point (24 atoms, 36 k-points, spin-polarised): 15 s on 4 vCPUs (AMD EPYC 9R45).", "PBEsol+U single point (24 atoms, 144 k-points, spin-polarised): 14 s on 16 vCPUs (AMD EPYC).", "PBEsol+U single point with band energies, 2 runs (24 atoms, 144 k-points, spin-polarised): 24 s (bands at 104 k-points) and 32 s (bands at 21 k-points) on 16 vCPUs.", "PBEsol+U DFPT permittivity and Born charges with their ground state (24 atoms, 12 k-points, spin-polarised): 35 s on 16 vCPUs (AMD EPYC).", "PBEsol+U DFPT permittivity and Born charges with their ground state (24 atoms, 36 k-points, further k-points of its own for the field's response, spin-polarised): 42 s on 16 vCPUs (Intel Xeon).", "Together these used 10 vCPU-hours."]}}